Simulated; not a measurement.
{"formula": "ScPd2Ge", "space_group": "Cmcm", "property": "optical response and colour of a metal", "method": {"name": "r²SCAN", "program": "dft", "known_error": "In our tests on 21 metals, its reflectance near 633 nm missed the measured one by 4 percentage points in the median, but by 19 to 28 in copper, TiN and AuAl₂, and in an earlier test by 38 in VN."}, "notes": ["The spectrum is that of independent particles, without local fields or spin–orbit coupling. The free electrons' damping isn't calculated, but taken as 0.1 eV. The transitions between bands are smeared by 0.1 eV, and their lifetimes, which would smooth peaks and dips, are left out.", "A reflectance is a flat surface's at normal incidence, and the colour is that of its mirror reflection in daylight. They and ε are means over polarisations. The film is free-standing and has that mean ε, and the sunlight is AM1.5G. The sphere is far smaller than the wavelength, and a value for a range is a mean over photon energy.", "The lowest plasmon is taken as the first energy at which ε₁ rises through zero with an ε₂ under 2, or under 5 if that zero is sharp. The strongest peak of energy loss can lie far higher. Over 8 eV ε₁ often grazes zero, so the plasmon can be many eV wide, and another zero could have counted. Its energy hasn't been tested against measurement."], "values": {"unscreened_plasma_energy_of_free_electrons_eV": 3.8, "least_unscreened_plasma_energy_over_polarisations_eV": 2.69, "polarisation_of_plasmon_and_onset": "along a", "lowest_plasmon_eV": 13.39, "interband_onset_eV": null, "reflectance_percent": {"450 nm": 48, "550 nm": 49, "633 nm": 49, "650 nm": 49}, "permittivity_at_633_nm": {"ε1": 2.5, "ε2": 18}, "interband_ε2": {"0.5 eV": 29, "0.75 eV": 46, "1 eV": 26, "1.25 eV": 24, "1.5 eV": 23, "2 eV": 18, "3 eV": 14, "5 eV": 8.3}, "colour_CIELAB": {"L*": 75, "a*": 0, "b*": 1, "C*": 2}, "sunlight_absorbed_by_an_opaque_piece_percent": 46, "daylight_through_a_10_nm_film_percent": 27, "width_of_hyperbolic_range_eV": 0.0, "absorption_of_a_small_sphere_in_water_um2_per_um3": {"400 to 700 nm": 15, "700 to 1350 nm": 5.9}, "mean_interband_ε2_from_800_to_2500_nm": 30}, "structure": {"cell": {"a": 3.644, "b": 10.125, "c": 7.187}, "sites": [["Sc", "4c", 0, 0.0417, 0.25], ["Pd", "8f", 0, 0.3656, 0.0529], ["Ge", "4c", 0, 0.76, 0.25]], "relaxed_in": "r²SCAN", "starting_structure": "a calculated one from the Alexandria database"}, "ground_state": {"method": "r²SCAN", "program": "dft", "energy_above_hull_meV_per_atom": 28, "magnetic_order": "none"}, "notes_on_the_results": {"notes": ["The free electrons' plasma energy is 3.80 eV (5.2 along a, 2.7 along b and 3.0 along c). The plasmon is given for light polarised along a, where the crystal conducts best. That polarisation's ε₁ first rises through zero at 1.24 eV, but with an ε₂ of 22 that is too damped to count as a plasmon. The lowest zero that is sharp, or has little loss, is the plasmon at 13.39 eV.", "Up to 8 eV, the mean ε₂ of the transitions between bands has a local peak of 47 at 0.7 eV. For light polarised along a, the ε₂ of the transitions between bands is already over 1 at 0.3 eV, the lowest energy that is looked at, so no onset is given. A clear window, in which it stays under 1 just above the plasmon, is looked for only where the plasmon lies under 5 eV.", "At 633 nm, by axis, ε is 3.1 + 14i along a, 2.4 + 24i along b and 2.1 + 17i along c. Depending on the polarisation, it reflects 44% along a, 55% along b and 49% along c, a contrast of 11 points.", "The absorption of a small sphere of it in water has no strong, clear peak between 0.5 and 5 eV, but rises to 58 μm² per μm³ by 5 eV. The sphere's plasmon needs ε₁ near −3.5 and a small ε₂.", "From 0.40 eV to 1.23 eV, ε₁ is negative for one polarisation and positive for another, and that is the widest of several such stretches. But to count as hyperbolic it has to be larger in size than ε₂ in both, and no such range is 0.05 eV wide. Within that stretch it comes nearest at 0.56 eV, where ε is −51 + 38i along a, 18 + 38i along b and 30 + 48i along c."]}, "run_times": {"this_property": ["r²SCAN single point with independent-particle optics (8 atoms, 480 k-points, 240-point k-mesh for the optics, 133 bands, k·p interpolation between the k-points): 97 s on 4 vCPUs (AMD EPYC)."]}}